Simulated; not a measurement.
{"series": "Al as an interstitial at the grain boundaries of TiN (rock salt)", "what_changes": "the boundary", "about": "These values are gathered from the members' own records, and the series may have further members that aren't given here. A pair of members is compared in the methods that have both. The methods disagree on it if two put it in opposite orders, each by more than any stated margin, and it's otherwise too close to tell if one is within that margin. Signs are counted likewise. A percentage is null where the mean size is within the margin. Agreement between methods doesn't show that they're right.", "quantities": [{"quantity": "segregation energy, in eV: the guest's lowest form at the boundary less its lowest in the bulk, so negative where it's bound", "methods_and_checks": ["r²SCAN relaxations, from a learned potential's search, with the other methods as single points on those structures, scaled to their own lattices. They're at 0 K, with one guest in a small periodic cell. A guest is kept to its named sort of site, in the bulk too, though it may prefer another. In our tests on 6 cases in conducting compounds, twice the area moved the lowest segregation energy by 0.03 eV on average (3% of the mean size, and at most 0.05 eV), and the change in the work of separation by 0.02 eV on average (2% of the mean size, and at most 0.03 eV). Harder searches on other potentials found a form over 0.05 eV lower, in the bulk or at the boundary, in 1 of 20 random cases, and on the faces in 1 of 20. The wider cells were of NiAl, RuAl and TiN, the searches were in those, ZrN and TaN, and neither had a silicide or an antisite. An added guest in a conducting compound has many forms. The perfect crystal's energy, from which a segregation energy counts, is corrected to a cell of 432 sites, by r²SCAN's change there, in every method. Too few measurements could be compared to pass or fail our segregation energies in conducting compounds. Against the only one, a loosely measured free energy in NiAl, r²SCAN bound the guest too strongly, by 438% of the measured size."], "members": [{"member": "Σ5 (210)[001] symmetric tilt boundary", "r²SCAN": -7.36, "PBEsol": -7.56, "RPBE": -6.7}, {"member": "Σ5 (310)[001] symmetric tilt boundary", "r²SCAN": -6.62, "PBEsol": -6.7, "RPBE": -6.16}], "agreement": {"margin": 0.05, "all methods": {"on_each_member's_sign": {"agree": 2, "disagree": 0}, "on_each_pair's_order": {"agree": 1, "disagree": 0}}, "PBEsol against r²SCAN": {"on_each_member's_sign": {"agree": 2, "disagree": 0}, "on_each_pair's_order": {"agree": 1, "disagree": 0}, "mean_difference": -0.14, "mean_absolute_difference_as_percent_of_the_mean_size": 2.0, "mean_absolute_difference_in_changes_between_members_as_percent_of_their_mean_size": 16.2}, "RPBE against r²SCAN": {"on_each_member's_sign": {"agree": 2, "disagree": 0}, "on_each_pair's_order": {"agree": 1, "disagree": 0}, "mean_difference": 0.56, "mean_absolute_difference_as_percent_of_the_mean_size": 8.0, "mean_absolute_difference_in_changes_between_members_as_percent_of_their_mean_size": 27.0}}}, {"quantity": "change in the ideal work of separation, in eV for each guest, when the boundary is parted into two free faces, with the guest in its lowest form on or just under either face", "methods_and_checks": ["r²SCAN relaxations, from a learned potential's search, with the other methods as single points on those structures, scaled to their own lattices. They're at 0 K, with one guest in a small periodic cell. A guest is kept to its named sort of site, in the bulk too, though it may prefer another. In our tests on 6 cases in conducting compounds, twice the area moved the lowest segregation energy by 0.03 eV on average (3% of the mean size, and at most 0.05 eV), and the change in the work of separation by 0.02 eV on average (2% of the mean size, and at most 0.03 eV). Harder searches on other potentials found a form over 0.05 eV lower, in the bulk or at the boundary, in 1 of 20 random cases, and on the faces in 1 of 20. The wider cells were of NiAl, RuAl and TiN, the searches were in those, ZrN and TaN, and neither had a silicide or an antisite. An added guest in a conducting compound has many forms. Too few measurements could be compared to pass or fail our changes to cohesion in conducting compounds. r²SCAN had the right sign for 0 of 2 guests that mechanical tests find to strengthen NiAl's boundaries, or for 2 of 2 with the guest left where the cut finds it. No other compound was checked."], "members": [{"member": "Σ5 (210)[001] symmetric tilt boundary", "r²SCAN": -1.11, "PBEsol": -0.87, "RPBE": -1.01}, {"member": "Σ5 (310)[001] symmetric tilt boundary", "r²SCAN": -1.86, "PBEsol": -1.75, "RPBE": -1.54}], "agreement": {"margin": 0.05, "all methods": {"on_each_member's_sign": {"agree": 2, "disagree": 0}, "on_each_pair's_order": {"agree": 1, "disagree": 0}}, "PBEsol against r²SCAN": {"on_each_member's_sign": {"agree": 2, "disagree": 0}, "on_each_pair's_order": {"agree": 1, "disagree": 0}, "mean_difference": 0.175, "mean_absolute_difference_as_percent_of_the_mean_size": 11.8, "mean_absolute_difference_in_changes_between_members_as_percent_of_their_mean_size": 17.3}, "RPBE against r²SCAN": {"on_each_member's_sign": {"agree": 2, "disagree": 0}, "on_each_pair's_order": {"agree": 1, "disagree": 0}, "mean_difference": 0.21, "mean_absolute_difference_as_percent_of_the_mean_size": 14.1, "mean_absolute_difference_in_changes_between_members_as_percent_of_their_mean_size": 29.3}}}]}